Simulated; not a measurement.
{"formula": "BaYTe2", "space_group": "R3m", "property": "optical response and colour of a metal", "method": {"name": "r²SCAN+rVV10", "program": "dft", "known_error": "In our tests on 21 metals, its reflectance near 633 nm missed the measured one by 4 percentage points in the median, but by 19 to 28 in copper, TiN and AuAl₂, and in an earlier test by 38 in VN."}, "notes": ["The spectrum is that of independent particles, without local fields or spin–orbit coupling. The free electrons' damping isn't calculated, but taken as 0.1 eV. The transitions between bands are smeared by 0.1 eV, and their lifetimes, which would smooth peaks and dips, are left out.", "A reflectance is a flat surface's at normal incidence, and the colour is that of its mirror reflection in daylight. They and ε are means over polarisations. The film is free-standing and has that mean ε, and the sunlight is AM1.5G. The sphere is far smaller than the wavelength, and a value for a range is a mean over photon energy. The dip is the lowest clear local minimum from 390 to 750 nm, and its place is only rough.", "The lowest plasmon is taken as the first energy at which ε₁ rises through zero with an ε₂ under 2, or under 5 if that zero is sharp. The strongest peak of energy loss can lie far higher. Over 8 eV ε₁ often grazes zero, so the plasmon can be many eV wide, and another zero could have counted. Its energy hasn't been tested against measurement."], "caution": "The crystal's structure or ground state is in some doubt; see the notes after the results.", "structure": {"cell": {"a": 4.456, "c": 24.37}, "sites": [["Ba", "3a", 0, 0, 0], ["Y", "3a", 0, 0, 0.1721], ["Te", "3a", 0, 0, 0.575], ["Te", "3a", 0, 0, 0.7649]], "relaxed_in": "r²SCAN+rVV10", "starting_structure": "a calculated one from the Alexandria database"}, "values": {"unscreened_plasma_energy_of_free_electrons_eV": 3.03, "least_unscreened_plasma_energy_over_polarisations_eV": 2.2, "polarisation_of_plasmon_and_onset": "across c", "lowest_plasmon_eV": 11.39, "interband_onset_eV": 0.39, "reflectance_percent": {"450 nm": 22, "550 nm": 15, "633 nm": 10, "650 nm": 9}, "permittivity_at_633_nm": {"ε1": 3.2, "ε2": 1.4}, "dip_in_reflectance": {"wavelength_nm": 670, "reflectance_percent": 8}, "interband_ε2": {"0.5 eV": 4.4, "0.75 eV": 17, "1 eV": 8.9, "1.25 eV": 4.3, "1.5 eV": 3.0, "2 eV": 1.2, "3 eV": 3.4, "5 eV": 8.5}, "colour_CIELAB": {"L*": 46, "a*": -4, "b*": -14, "C*": 14}, "sunlight_absorbed_by_an_opaque_piece_percent": 69, "daylight_through_a_10_nm_film_percent": 83, "width_of_hyperbolic_range_eV": 0.12, "absorption_of_a_small_sphere_in_water_um2_per_um3": {"400 to 700 nm": 6.0, "700 to 1350 nm": 20}, "mean_interband_ε2_from_800_to_2500_nm": 8.6}, "ground_state": {"method": "r²SCAN+rVV10", "program": "dft", "energy_above_hull_meV_per_atom": 74, "magnetic_order": "none"}, "notes_on_the_results": {"notes": ["The free electrons' plasma energy is 3.03 eV (3.4 across c and 2.2 along c). The plasmon is given for light polarised across c, where the crystal conducts best. That polarisation's ε₁ first rises through zero at 1.50 eV, but with an ε₂ of 2.5 that is too damped to count as a plasmon. With such a loss a zero counts only if its width is under a fifth of its energy, and this one's width is 0.66 eV. The lowest zero that is sharp, or has little loss, is the plasmon at 11.39 eV.", "Up to 8 eV, the mean ε₂ of the transitions between bands has local peaks of 17 at 0.8 eV and 9.1 at 5.9 eV. For light polarised across c, the ε₂ of the transitions between bands first reaches 1 at 0.39 eV. A clear window, in which it stays under 1 just above the plasmon, is looked for only where the plasmon lies under 5 eV.", "Between 0.5 and 5 eV, a small sphere of it in water absorbs with its most prominent peak at 1.29 eV, where its cross-section for each volume is 32 μm² per μm³ and ε is −2.4 + 3.3i for the polarisation that absorbs most. The sphere's plasmon needs ε₁ near −3.5 and a small ε₂.", "From 0.46 eV to 0.58 eV the crystal is hyperbolic: ε₁ is negative for one polarisation and positive for another, and in both larger in size than ε₂. The loss matters least at 0.52 eV, where ε is −26 + 12i across c and 19 + 12i along c. Its lower end is set by the positive ε₁, and just beyond it ε is 7.9 + 8.2i along c. Its upper end is set by the positive ε₁, and just beyond it ε is 24 + 25i along c.", "The remaining notes are on the crystal's structure and ground state.", "Another structure of this formula, one from Alexandria in space group R-3m, lies 50 meV per atom below the crystal."]}, "run_times": {"this_property": ["r²SCAN+rVV10 single point with independent-particle optics (4 atoms, 500 k-points, 75 bands, k·p interpolation between the k-points): 51 s on 4 vCPUs (Intel Xeon)."]}}